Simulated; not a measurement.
{"formula": "Y2Pt4Ga3Ge", "space_group": "P-4m2", "property": "Bader charges", "method": {"name": "r²SCAN, with Bader's analysis of the density", "program": "our DFT code", "known_error": "In our tests on over 100 crystals, our DFT code's and VASP's mean charges of an element differed by 0.01 e in the median, and by about 0.3 e at most, in perchlorates, where our DFT code's match a calculation with all the electrons."}, "notes": ["Sites are numbered by element in the order of the structure's list, and are given only where an element's atoms differ by 0.05 e or more.", "A Bader charge is not an oxidation state: in a salt it's usually smaller, and in an alloy it also counts how the atoms share the space.", "Our own script averages the atoms' charges, and gives any maximum of the density on a bond between two like atoms of a non-metal or metalloid to those atoms.", "Electrons between the atoms, as in an electride, count as an atom's unless the density has a maximum there.", "The values leave out spin–orbit coupling."], "structure": {"cell": {"a": 4.142, "c": 10.634}, "sites": [["Y", "2g", 0, 0.5, 0.2554], ["Pt", "1a", 0, 0, 0], ["Pt", "1b", 0.5, 0.5, 0], ["Pt", "2g", 0, 0.5, 0.6355], ["Ga", "1c", 0.5, 0.5, 0.5], ["Ga", "2g", 0, 0.5, 0.8647], ["Ge", "1d", 0, 0, 0.5]], "relaxed_in": "r²SCAN", "starting_structure": "a calculated one from the Alexandria database"}, "values": {"mean_charges_e": {"Y": 1.84, "Pt": -1.32, "Ga": 0.46, "Ge": 0.23}, "charges_of_unlike_sites_e": {"Pt1": -0.98, "Pt2": -0.99, "Pt3": -1.66, "Ga1": 0.54, "Ga2": 0.42}, "mean_basin_volumes_Å3": {"Y": 15.5, "Pt": 23.7, "Ga": 13.6, "Ge": 15.6}}, "ground_state": {"method": "r²SCAN", "program": "our DFT code", "energy_above_hull_meV_per_atom": 18, "magnetic_order": "none"}, "run_times": {"this_property": ["Our DFT code, r²SCAN single point with Bader charges (10 atoms, 486 k-points): 44 s on 4 vCPUs (AMD EPYC)."]}}